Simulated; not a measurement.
{"formula": "Y3CuAl3Sn2", "space_group": "P-62m", "property": "orbital make-up of the electronic states", "method": {"name": "r²SCAN, with Löwdin's projections of the states", "program": "our DFT code", "known_error": "In our tests on 61 crystals, our DFT code and VASP agreed within 0.05 eV on a centre and 1 point on a share nine times in ten, but another choice of orbitals often changes a share by 10 to 60% of itself, and typically moves a centre by 0.1 eV, or by 0.3 for an early metal's d and 0.7 for a metal's p."}, "notes": ["Our DFT code projects the states on free atoms' orbitals, made orthogonal by Löwdin's method, and our own script averages over energy, so counts and shares are approximate.", "A shell's centre is the mean energy of the middle 80% of its filled states, over all its element's atoms, and its marks are the means around their 10% and 90% points. Its count includes its share of the bonds, so a formally empty shell has one too.", "Energies are from the Fermi level, and states are counted down to −12 eV, or −17 for Y 4d, Al 3p, Sn 5s and Sn 5p. A shell may have gaps between its marks, so its centre is a mean and needn't be a level. Weight in a distant band can pull a mark far out, and the centre too.", "Densities of states are of both spins, and are converged to about 5%, except beside narrow peaks and in dips. Those at the Fermi level are averaged over about 0.1 eV, so beside a steep edge they take in its tail.", "The rest of the states lies in shells that aren't named, such as most elements' outer s, or in no orbital, as between the atoms. Most metals' empty p shells aren't projected on, so their neighbours' counts and shares take in part of that weight.", "The d shell of Y is wide enough to take in part of the neighbours' states, so its weight in the filled states and at the Fermi level can be too high.", "These states are calculated without spin–orbit coupling, which would split Sn 5p."], "values": {"filled_shells": {"Y 4d": {"electrons_per_atom": 2.2, "centre_eV": -2.32, "lower_mark_eV": -6.4, "upper_mark_eV": -0.4}, "Cu 3d": {"electrons_per_atom": 9.7, "centre_eV": -3.75, "lower_mark_eV": -4.3, "upper_mark_eV": -3.0}, "Al 3p": {"electrons_per_atom": 2.3, "centre_eV": -3.31, "lower_mark_eV": -7.5, "upper_mark_eV": -0.9}, "Sn 5s": {"electrons_per_atom": 1.2, "centre_eV": -7.98, "lower_mark_eV": -9.3, "upper_mark_eV": -4.1}, "Sn 5p": {"electrons_per_atom": 3.0, "centre_eV": -2.76, "lower_mark_eV": -5.5, "upper_mark_eV": -1.0}}, "states_at_the_fermi_level_per_eV_per_atom": 0.37, "mean_states_per_eV_per_atom_in_ranges_from_the_fermi_level": {"−1.5 to 0 eV": 0.4, "−0.3 to 0 eV": 0.43, "0 to 0.3 eV": 0.39, "0 to 1.5 eV": 0.43}, "shares_at_the_fermi_level_percent": {"Y 4d": 53, "Al 3p": 17, "Sn 5p": 15, "Cu 3d": 4, "Sn 5s": 1, "the rest": 10}, "states_at_the_fermi_level_per_eV_per_atom_of_its_element": {"Y 4d": 0.6, "Cu 3d": 0.13, "Al 3p": 0.19, "Sn 5s": 0.015, "Sn 5p": 0.25}}, "structure": {"cell": {"a": 7.285, "c": 4.271}, "sites": [["Y", "3f", 0.3866, 0, 0], ["Cu", "1a", 0, 0, 0], ["Al", "3g", 0.7788, 0, 0.5], ["Sn", "2d", "1/3", "2/3", 0.5]], "relaxed_in": "r²SCAN", "starting_structure": "a calculated one from the Alexandria database"}, "ground_state": {"method": "r²SCAN", "program": "our DFT code", "energy_above_hull_meV_per_atom": 30, "magnetic_order": "none"}, "notes_on_the_results": {"notes": ["Within 1.5 eV of the Fermi level the density of states, per eV and atom and averaged over about 0.1 eV, is highest (0.93) at +1.45 eV. Within 1.5 eV of the Fermi level it is lowest (0.18) at +0.85 eV."]}, "run_times": {"this_property": ["Our DFT code, r²SCAN single point with density of states (9 atoms, 288 k-points, 1,815-point k-mesh for the density of states): 27 s on 16 vCPUs (AMD EPYC)."]}}